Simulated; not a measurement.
{"formula": "YCrO4", "space_group": "I4_122", "property": "dielectric response", "method": {"name": "r²SCAN+U (U = 1 eV on Cr) finite displacements for the vibrations and the Born charges, by forces and Berry phases, and HSE06 perturbation theory for the electronic permittivity, at 0 K, in its magnetic order", "program": "dft", "known_error": "In our tests of this method on magnetic insulators in which HSE06 gave a value, most of them with a U, the electronic permittivity was typically 5% from the measured one (12 crystals, whose mean errors reached 10%), and the static one typically 7% (15, many measured at room temperature, whose mean errors reached 21%)."}, "notes": ["Perturbation theory here doesn't take r²SCAN with spin, so the electronic permittivity is HSE06's, on the same structure.", "The indices and the reflectance, at normal incidence, hold well below the gap and above the vibrations, and the polarisability is by Clausius and Mossotti's relation. A single permittivity is a mean over directions, and the single index and the reflectance follow from the mean electronic permittivity. The principal indices are listed lowest first, and the birefringence is their spread.", "Tensors have x along a and y in the plane of a and b, and a Born tensor is that of the atom at its site's listed position, with a row for each direction of the field.", "The listed frequencies are harmonic, at Γ and transverse, with each degenerate set given once. Stability away from Γ wasn't calculated.", "The static permittivity is for a cell that keeps its shape, so it leaves out any part from a piezoelectric strain.", "The remaining notes are on the crystal's structure and ground state.", "r²SCAN+U can choose the wrong magnetic order, or give one to a crystal that really has none.", "With a U, an order of the d orbitals can distort a crystal far more than it really does."], "caution": "Some of these results are doubtful; see the notes after them.", "values": {"static_permittivity": 13.6, "electronic_permittivity": 4.04, "ionic_permittivity": 9.55, "refractive_index": 2.01, "principal_refractive_indices": [1.936, 1.936, 2.152], "birefringence": 0.216, "reflectance_below_the_gap": 0.113, "electronic_polarisability_Å3_per_formula_unit": 9.5, "static_permittivity_tensor": [[10.0, 0, 0], [0, 10.0, 0], [0, 0, 20.8]], "electronic_permittivity_tensor": [[3.75, 0, 0], [0, 3.75, 0], [0, 0, 4.63]], "born_charges_e": [{"site": "Y", "mean": 4.47, "tensor": [[4.17, -0.34, 0], [-0.34, 4.17, 0], [0, 0, 5.08]]}, {"site": "Cr", "mean": 3.84, "tensor": [[3.2, 0.73, 0], [0.73, 3.2, 0], [0, 0, 5.1]]}, {"site": "O", "mean": -2.08, "tensor": [[-0.82, 0.3, 0.11], [0.17, -2.87, -1.17], [-0.07, -1.14, -2.55]]}], "infrared_active_frequencies_cm-1": [133, 164, 181, 199, 214, 256, 275, 303, 384, 403, 763, 792, 860], "permittivity_that_each_adds": [0.1, 0.22, 0.09, 2.17, 4.68, 0.0, 0.73, 0.0, 0.04, 0.06, 0.8, 0.54, 0.12], "other_optical_frequencies_cm-1": [88, 157, 241, 266, 318, 378, 429, 441, 794, 808, 895], "highest_polar_longitudinal_frequency_cm-1": 946}, "measured": ["The measured highest Raman-active phonon that isn't an LO mode is 863 cm⁻¹, by Raman scattering, on a powder (Errandonea et al., arXiv:1201.5249, 2012).", "A measured frequency includes anharmonicity, which a harmonic one leaves out, and a mode that the measurement doesn't see can lie higher.", "Measured on YCrO4 (I41/amd): highest zone-centre phonon 863.1 cm⁻¹ (powder, Raman)."], "structure": {"cell": {"a": 7.114, "c": 6.245}, "sites": [["Y", "4a", 0, 0, 0], ["Cr", "4b", 0, 0, 0.5], ["O", "16g", 0.0049, 0.6828, 0.9237]], "relaxed_in": "r²SCAN+U (U = 1 eV on Cr)", "starting_structure": "a measured one from the Crystallography Open Database"}, "ground_state": {"method": "r²SCAN+U", "program": "dft", "energy_above_hull_meV_per_atom": 0, "magnetic_order": "ferromagnetic"}, "notes_on_the_results": {"notes": ["Of the 9.55 that the ions add to the mean permittivity, 4.68 comes from the vibration at 214 cm⁻¹ (kinetic energy 51% O and 47% Y), 2.17 from that at 199 cm⁻¹ (43% Y, 35% O and 22% Cr) and 0.80 from that at 763 cm⁻¹ (74% O and 26% Cr). The lowest vibration that adds 0.1 or more is at 164 cm⁻¹ (66% O and 33% Y), and adds 0.22. The polar vibrations' mean frequency, weighted by what each adds and taken over inverse squares, is 229 cm⁻¹.", "The lowest optical vibration's kinetic energy is 100% O, and the highest one's 100% O.", "Where the gap without exact exchange is narrow or closed, as it is here, HSE06's electronic permittivity can be far off.", "For comparison, the crystal was relaxed again and calculated wholly in PBEsol, with a U of 2.8 eV on Cr. Its volume there is 1.2% smaller. That gives a mean electronic permittivity of 6.41 and a static one of 16.5, with the lowest vibration at 85 cm⁻¹. That relaxation, and any run in PBEsol with phonons or Berry phases, count in this record's times, but not in its values.", "The remaining notes are on the crystal's structure and ground state.", "The crystal's structure is within 0.1 Å of space group I4_1/amd.", "The crystal's relaxation began in space group I4_1/amd with 12 atoms in the primitive cell, and didn't keep that symmetry.", "In our tests on oxides of tetravalent or pentavalent Cr, so narrow a gap in r²SCAN with a U was typically a quarter of HSE06's. So it may be several times too narrow, though the only one that we could set against measurement was too wide."]}, "run_times": {"this_property": ["r²SCAN+U finite-difference Γ-point phonons with their ground state (12 atoms, 256 k-points, spin-polarised): 5.9 min on 16 vCPUs (AMD EPYC).", "r²SCAN+U single point with Berry-phase polarisation (12 atoms, 7×7×7 k-mesh, spin-polarised): 90 s on 4 vCPUs (AMD EPYC).", "r²SCAN+U single point with Berry-phase polarisation, 10 runs (12 atoms, 7×7×7 k-mesh, spin-polarised): 54 to 92 s each on 16 vCPUs (AMD EPYC), summing to 13 min.", "HSE06 single point (12 atoms, 45 k-points, spin-polarised): 4.8 min on 16 vCPUs (AMD EPYC).", "HSE06 DFPT permittivity and Born charges with their ground state (12 atoms, 45 k-points, spin-polarised): 15 min on 32 vCPUs (AMD EPYC).", "PBEsol+U single point, 5 runs (12 atoms, spin-polarised): from 6 s (32 k-points, light settings) to 27 s (256 k-points) on 4 vCPUs (AMD EPYC), summing to 62 s.", "PBEsol+U search for the lowest filling of the orbitals, 2 runs (12 atoms, 3×3×3 k-mesh, spin-polarised, light settings): 5 to 52 s each on 4 vCPUs (AMD EPYC).", "PBEsol+U relaxation (12 atoms, 5×5×5 k-mesh, spin-polarised, 8 steps): 99 s on 4 vCPUs (AMD EPYC).", "PBEsol+U relaxation (12 atoms, 256 k-points, spin-polarised, 2 steps): 16 s on 16 vCPUs (AMD EPYC).", "PBEsol+U single point with band energies (12 atoms, 256 k-points, bands at 97 k-points, spin-polarised): 17 s on 16 vCPUs (AMD EPYC).", "PBEsol+U single point with band energies, 2 runs (12 atoms, 256 k-points, spin-polarised): 30 s (bands at 10 k-points) and 38 s (bands at 40 k-points) on 4 vCPUs (AMD EPYC).", "PBEsol+U DFPT Γ-point phonons, permittivity and Born charges with their ground state (12 atoms, 256 k-points, 256-point k-mesh for the field's response in a reduced basis, spin-polarised): 6.3 min on 16 vCPUs (AMD EPYC).", "Together these used 17 vCPU-hours."]}}